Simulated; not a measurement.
{"formula": "Fe2CoSnC", "space_group": "Cmmm", "property": "altermagnetism and spin splitting", "method": {"name": "r²SCAN", "program": "dft", "known_error": "Its classing of a given order agreed with a second analysis for all 137 antiferromagnets in our tests, so it is as sure as the calculated order and structure."}, "notes": ["The values leave out spin–orbit coupling.", "The remaining notes are on the crystal's structure and ground state.", "r²SCAN puts the magnetic metals Cr, Fe and Co too low in energy beside many of their compounds, so one that has been made can seem unstable, most of all where that element is among its competing phases. r²SCAN puts grey tin, the reference for Sn, about 0.1 eV per atom too far below white tin, the metal (against the real difference in Mehl et al., arXiv:2010.07168). So a metal's formation energy can be about 0.1 eV too high for each Sn atom, as our fit to measured intermetallics also finds, with a wide scatter. That changes its energy above the hull only where elemental Sn is a competing phase.", "r²SCAN can give a metal moments that are too large, or that the real one lacks, and can choose the wrong order."], "structure": {"cell": {"a": 5.32, "b": 5.695, "c": 3.89}, "sites": [["Fe", "4e", 0.25, 0.25, 0], ["Co", "2c", 0.5, 0, 0.5], ["Sn", "2d", 0, 0, 0.5], ["C", "2b", 0.5, 0, 0]], "relaxed_in": "r²SCAN", "starting_structure": "a calculated one from the Alexandria database"}, "values": {"is_altermagnet": false, "largest_spin_moment_within_a_sphere_μB": 2.29}, "ground_state": {"method": "r²SCAN", "program": "dft", "energy_above_hull_meV_per_atom": 265, "magnetic_order": "antiferromagnetic"}, "notes_on_the_results": {"notes": ["In the calculated order, spins are parallel out to 2.66 Å, and opposed in all of the Fe–Fe pairs at 2.85 Å and in all at 3.89 Å. The real crystal's pattern can be another.", "It isn't an altermagnet, since a translation takes one spin's atoms to the other's, which makes the two spins' bands the same at every k-point. None of the orders that were searched is one.", "The remaining notes are on the crystal's structure and ground state.", "The crystal's relaxation began in space group P4/mmm with 5 atoms in the primitive cell, and didn't keep that symmetry."]}}